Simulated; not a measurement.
{"formula": "C8H14O4", "space_group": "P1", "property": "relaxed structure and formation energy", "method": {"name": "r²SCAN+rVV10", "program": "dft", "known_error": "On molecular and organic crystals with hydrogen in our tests, none with a Hubbard U, it put 14 formation energies 0.1 eV per atom below their measured enthalpies, and made volumes 5% too small, on average. Its competing phases and elements may have used any of our builds. Put on one zero, their energies agreed within 0.13 meV per atom in nine of ten, but about one magnetic run in fifty ended in another state."}, "notes": ["The hull is built from a list of measured and predicted phases of these elements, in the same method. Most of those were relaxed by a learned potential and then loosely by DFT, which in a few left the potential's cell as it was.", "The formation energy leaves out zero-point energy, which matters with so much hydrogen.", "The cohesive energy is relative to free atoms, and not to free molecules.", "An organic compound can lie far above the hull and still keep, since its bonds change only over high barriers.", "A label such as C1 counts that element's sites, in the structure's order.", "The formation energy is relative to graphite, H₂ molecules and O₂ molecules.", "Our list of phases has no other structure of this formula, so none was compared.", "In a crystal of molecules, the gap in r²SCAN+rVV10 was typically 35 to 45% narrower than by G₀W₀ in our tests."], "structure": {"cell": {"a": 5.622, "b": 6.106, "c": 6.42, "alpha": 93.11, "beta": 93.82, "gamma": 109.59}, "sites": [["C", "1a", 0, 0, 0], ["C", "1a", -0.0213, 0.8463, 0.1834], ["C", "1a", 0.1038, 0.2557, 0.0845], ["C", "1a", 0.2351, 0.899, 0.3076], ["C", "1a", 0.3637, 0.314, 0.2054], ["C", "1a", 0.3573, 0.1564, 0.3821], ["C", "1a", 0.6467, 0.7005, 0.7637], ["C", "1a", 0.7477, 0.9448, 0.8691], ["H", "1a", 0.1142, 0.3678, 0.9557], ["H", "1a", 0.1144, 0.8014, 0.8106], ["H", "1a", 0.2053, 0.1172, 0.6559], ["H", "1a", 0.2153, 0.7937, 0.4418], ["H", "1a", 0.3361, 0.4635, 0.6383], ["H", "1a", 0.3634, 0.8496, 0.2089], ["H", "1a", 0.4334, 0.4957, 0.2704], ["H", "1a", 0.5002, 0.2944, 0.0985], ["H", "1a", 0.5511, 0.1915, 0.4528], ["H", "1a", 0.6028, 0.9734, 0.9609], ["H", "1a", 0.7712, 0.0652, 0.7448], ["H", "1a", 0.8432, 0.8789, 0.2852], ["H", "1a", 0.9028, 0.6623, 0.1257], ["H", "1a", 0.9696, 0.2873, 0.1881], ["O", "1a", 0.1835, 0.9643, 0.867], ["O", "1a", 0.2123, 0.2177, 0.5383], ["O", "1a", 0.3999, 0.6288, 0.713], ["O", "1a", 0.7784, 0.5816, 0.7253]], "relaxed_in": "r²SCAN+rVV10", "before_relaxation": {"source": "a measured one from the Crystallography Open Database", "space_group": "P1", "cell": {"a": 5.73, "b": 6.349, "c": 6.496, "alpha": 92.86, "beta": 97.22, "gamma": 108.26}, "sites": [["C", "1a", 0, 0, 0], ["C", "1a", 0.0023, 0.86, 0.1848], ["C", "1a", 0.0909, 0.2456, 0.0809], ["C", "1a", 0.2591, 0.9257, 0.3161], ["C", "1a", 0.3482, 0.3151, 0.2093], ["C", "1a", 0.3601, 0.1725, 0.3896], ["C", "1a", 0.6431, 0.7012, 0.771], ["C", "1a", 0.7431, 0.9376, 0.8707], ["H", "1a", 0.0949, 0.3349, 0.9637], ["H", "1a", 0.1402, 0.8379, 0.8227], ["H", "1a", 0.2112, 0.1469, 0.6397], ["H", "1a", 0.2494, 0.8406, 0.4365], ["H", "1a", 0.3462, 0.5009, 0.6687], ["H", "1a", 0.3734, 0.8879, 0.2344], ["H", "1a", 0.3938, 0.4699, 0.264], ["H", "1a", 0.4677, 0.303, 0.1199], ["H", "1a", 0.5332, 0.2096, 0.456], ["H", "1a", 0.6277, 0.9608, 0.9596], ["H", "1a", 0.7496, 0.0376, 0.7619], ["H", "1a", 0.8832, 0.8791, 0.2715], ["H", "1a", 0.9517, 0.7039, 0.1334], ["H", "1a", 0.9748, 0.2745, 0.1659], ["O", "1a", 0.1744, 0.9701, 0.8684], ["O", "1a", 0.2159, 0.2279, 0.5375], ["O", "1a", 0.3995, 0.6283, 0.7292], ["O", "1a", 0.7695, 0.589, 0.7312]]}}, "values": {"formation_energy_eV_per_atom": -0.456, "energy_above_hull_meV_per_atom": 111, "cohesive_energy_eV_per_atom": 4.52, "band_gap_eV": 5.6, "gap_is_direct": false, "least_direct_gap_eV": 5.67, "density_g_per_cm3": 1.4, "volume_Å3_per_atom": 7.94, "magnetic_order": "none", "dimensions_of_bonding": 0, "is_polar": true, "nearest_neighbours_Å": {"H–O": 0.98, "C–H": 1.09, "C–O": 1.23}, "neighbours": {"C1": "1 O at 1.45 Å and 3 C (1 at 1.52 and 2 at 1.53 Å)", "C2, C3, C4, C5 and C8": "2 H at 1.09 to 1.10 Å (106 to 107° apart) and 2 C at 1.51 to 1.53 Å (C–C–C 111 to 114°)", "C6": "1 H at 1.10 Å, 1 O at 1.44 Å and 2 C at 1.52 Å", "C7": "2 O at 1.23 and 1.32 Å (123° apart) and 1 C at 1.51 Å", "H1, H4, H6, H7, H8, H9, H10, H11, H12, H13 and H14": "1 C at 1.09 to 1.10 Å", "H2": "1 O at 0.98 Å, facing 1 O at 1.94 Å (O–H···O 135°)", "H3 and H5": "1 O at 0.99 to 1.03 Å, facing 1 O at 1.51 to 1.68 Å (O–H···O 173 to 175°)", "O1, O2 and O3": "1 H at 0.98 to 1.03 Å and 1 C at 1.32 to 1.45 Å", "O4": "1 C at 1.23 Å"}, "lowest_mixture_of_other_formulas": [{"formula": "H2O", "space_group": "R-3", "share_of_atoms": 0.462, "formation_energy_eV_per_atom": -1.067, "structure_is_from": "the Materials Project"}, {"formula": "CH4", "space_group": "I-43m", "share_of_atoms": 0.288, "formation_energy_eV_per_atom": -0.258, "structure_is_from": "the Materials Project"}, {"formula": "C", "share_of_atoms": 0.25}], "energy_above_that_mixture_meV_per_atom": 111}, "measured": ["Measured at an unlisted temperature: a = 5.730 Å, b = 6.349 Å, c = 6.496 Å, α = 92.86°, β = 97.22° and γ = 108.26° (Arfan et al., Acta Crystallographica E, 2011; COD 2229673). The relaxed volume is 6.8% smaller. In the measured cell, the relaxed fractional coordinates put every atom but H within 0.16 Å of its measured place, and every H within 0.30 Å. A measured place of H is often rough, above all where it was found with X-rays, which hardly see H and put it too near the atom that it is bonded to.", "Measured: volume 8.53 Å³/atom (296 K, diffraction)."], "notes_on_the_results": {"notes": ["DFT reaches this structure both by itself and after a learned potential has taken the relaxation's first steps. No distortion of lower symmetry was looked for, except any that an order of spins or orbitals brings, so the crystal may be unstable against one.", "Its volume ends 7% smaller than in the measured structure from which it began. The calculation leaves out thermal and zero-point expansion.", "The strongest bonds, judged by their lengths, form separate C₈H₁₄O₄ groups, and the shortest contact between those is H–O at 1.51 Å. Between atoms other than H it is O–O at 2.54 Å.", "No moments survive from a start with parallel spins.", "The band gap is indirect, from a point near k = (0.3, −0.04, 0.39) to the zone-boundary point k = (0, 0.5, −0.5). The least direct gap lies at a point near k = (0.04, 0.51, −0.33). Here k is in the reciprocal axes of the conventional cell."]}, "run_times": {"relaxation_and_ground_state": ["The learned potential PET-MAD, first guess at the structure, which DFT may not use (26 atoms): 20 s on 4 vCPUs (AMD EPYC).", "r²SCAN+rVV10 single point, 2 runs (26 atoms, 48 k-points, spin-polarised): 9 s each on 16 vCPUs (AMD EPYC).", "r²SCAN+rVV10 relaxation, 4 runs (26 atoms): from 10 s (36 k-points, 5 steps) to 24 s (48 k-points, 15 steps) on 16 vCPUs (AMD EPYC), summing to 60 s.", "r²SCAN+rVV10 single point with band energies, 3 runs (26 atoms, 48 k-points): from 7 s (bands at 52 k-points) to 11 s (bands at 190 k-points) on 16 vCPUs (AMD EPYC), summing to 25 s.", "Together these used 29 vCPU-minutes."]}}